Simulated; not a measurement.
{"material": "amorphous Hf₉₁Zr₉ oxynitride with 47% N", "family": "amorphous high-κ oxides", "design": {"base": "Hf", "second": "Zr", "second_percent": 9, "third": null, "third_percent": 0, "fourth": null, "fourth_percent": 0, "nitrogen": 47}, "nominal_atomic_percent": {"Hf": 34.74, "N": 29.06, "O": 32.77, "Zr": 3.44}, "method": "One cell of this glass, which learned potentials quenched from the melt and DFT then relaxed. One cell's values scatter about the glass's. Springs kept the hot anions from pairing. So fast a quench leaves more disorder than a real glass has, and the composition may really crystallise or unmix. VASP then calculated the cells in r²SCAN+rVV10 at one k-point, without spin. A cell counts as relaxed if no force is over 0.15 eV/Å. A learned potential proposes how the ions follow a strain or a field, and directions in which it slides are pinned. That can leave one cell's modulus a fifth too high. The moduli are Voigt's averages, an upper bound. Neighbours are counted within 1.32 times the cation's usual distance to its three nearest anions, and their means are over the cations. The mean bond length averages each kind of bond's median. The formation energy is from the elements' crystals and molecules, whose runs had their own cutoff and k-meshes, with no correction. The electrons' responses are plain r²SCAN's. The spectrum is of independent electrons on a finer mesh, with the empty bands raised by HSE06's shift. Tauc's line is fitted where α is 30,000 to 200,000 per cm, and no gap is given where it ends well below the cells' lowest transitions. The index is at 633 nm, from ε∞ in a finite field, with that spectrum's dispersion.", "check_against_measurements": {"summary": "Against measurements on dense films and bulk glasses of oxides and oxynitrides, this method's mean error, and its root-mean-square error in a change, were: density 1% low and 5% (45 cases); Young's modulus 18% low and 21% (29 cases); index 1% high and 3% (34 cases); dielectric constant κ 3% low and 37% (76 cases); Tauc gap 13% low and 23% (31 cases, and 1 with no value). Over amorphous materials of all sorts, they were 1% high and 2% for 50 bond lengths, and 1% high and 13% for 53 coordination numbers. No formation energy or thermal conductivity was compared.", "properties": {"density": {"bar": "met", "least_change_taken_as_resolved": "12%"}, "Young's modulus": {"bar": "missed, with an error in a change of 21% (23% among films), against a bar of 11% and 64% for predicting no change", "least_change_taken_as_resolved": "26%"}, "refractive index": {"bar": "missed, with an error in a change of 4.1% among films, against a bar of 3.5% and 19% for predicting no change", "least_change_taken_as_resolved": "7%"}, "dielectric constant κ": {"bar": "missed, with an error in a change of 37% (45% among films), against a bar of 15% and 90% for predicting no change", "least_change_taken_as_resolved": "57%"}, "Tauc gap": {"bar": "missed, with an error in a change of 23%, against a bar of 9% and 39% for predicting no change", "least_change_taken_as_resolved": "26%"}, "mean bond length": {"bar": "missed, with an error in a change of 2.7% among films, against a bar of 2% and 22% for predicting no change", "least_change_taken_as_resolved": "4%"}, "mean coordination number": {"bar": "missed, with an error in a change of 13% (15% among films), against a bar of 10% and 69% for predicting no change", "least_change_taken_as_resolved": "17%"}}}, "atoms_in_the_cell": {"Hf": 35, "N": 30, "O": 33, "Zr": 4}, "density_g_per_cm3": 9.449, "youngs_modulus_gpa": 134.732, "mean_coordination": 5.667, "mean_bond_length_angstrom": 2.119, "formation_energy_ev_per_atom": -2.74, "static_dielectric_constant": 24.563, "refractive_index": 2.441, "tauc_gap_ev": 3.658, "bulk_modulus_gpa": 136.521, "shear_modulus_gpa": 50.442, "electronic_dielectric_constant": 5.616, "hse06_gap_between_levels_at_gamma_ev": 3.759, "failures": [], "structure_from_the_learned_potential": {"cubic_cell_side_angstrom": 10.969, "positions_angstrom": {"Hf": [[5.533, 3.643, 10.631], [7.928, 5.006, 3.977], [5.018, 6.068, 6.005], [8.727, 4.503, 7.088], [0.822, 1.867, 6.819], [1.599, 8.213, 2.208], [6.62, 2.015, 5.249], [7.832, 7.441, 6.066], [2.533, 8.081, 8.934], [7.939, 7.426, 1.198], [6.368, 1.4, 8.39], [10.662, 5.251, 1.881], [2.52, 5.826, 0.223], [3.765, 3.404, 7.601], [4.578, 0.296, 2.23], [2.983, 10.414, 6.702], [10.16, 2.15, 3.798], [4.941, 8.288, 0.604], [4.383, 8.701, 4.019], [4.811, 5.567, 2.824], [3.683, 0.583, 9.865], [7.551, 10.394, 3.386], [7.892, 9.493, 9.534], [0.708, 8.278, 5.956], [3.157, 2.629, 4.745], [8.993, 10.453, 6.252], [3.194, 3.048, 1.621], [1.488, 0.14, 3.541], [1.905, 5.534, 4.544], [10.726, 7.197, 9.998], [9.263, 1.607, 8.947], [5.884, 6.736, 8.898], [5.973, 9.761, 6.809], [0.31, 10.136, 9.186], [0.432, 2.457, 0.389]], "N": [[3.767, 6.692, 4.478], [1.629, 6.216, 9.321], [1.349, 10.218, 5.45], [3.001, 9.666, 2.871], [4.989, 10.742, 8.311], [9.893, 5.559, 8.616], [7.933, 3.095, 8.411], [10.35, 0.454, 7.597], [7.928, 9.025, 7.602], [3.112, 1.424, 3.079], [4.662, 2.436, 9.194], [7.684, 0.528, 9.649], [6.71, 8.132, 10.489], [4.12, 7.337, 9.963], [4.975, 2.933, 5.957], [1.5, 4.138, 0.939], [4.241, 4.709, 0.804], [1.013, 1.975, 4.791], [5.568, 7.719, 6.973], [9.046, 0.513, 4.434], [5.068, 2.034, 1.088], [3.243, 4.215, 3.399], [4.514, 10.102, 5.394], [0.717, 6.774, 0.984], [0.026, 1.332, 2.16], [6.174, 1.015, 3.48], [7.174, 0.643, 6.633], [9.671, 9.077, 10.47], [2.247, 10.586, 8.743], [6.48, 6.291, 4.639]], "O": [[1.379, 8.786, 10.472], [0.303, 9.711, 2.404], [2.877, 1.538, 6.652], [0.957, 6.238, 6.279], [0.269, 8.388, 8.122], [9.809, 3.81, 0.863], [8.557, 9.054, 2.154], [8.171, 0.586, 1.675], [9.032, 5.881, 5.496], [7.259, 9.217, 5.016], [2.558, 4.286, 6.036], [10.575, 0.644, 10.479], [1.108, 7.443, 3.973], [6.706, 5.258, 10.032], [6.077, 6.91, 1.786], [6.259, 4.127, 2.94], [7.9, 3.523, 5.469], [9.718, 8.586, 5.7], [7.416, 3.11, 0.182], [9.172, 6.287, 0.069], [7.298, 5.946, 7.464], [10.544, 3.478, 6.776], [10.423, 3.061, 9.637], [3.408, 7.155, 1.685], [8.852, 6.114, 2.565], [0.27, 4.632, 3.655], [1.787, 3.18, 8.249], [4.362, 10.261, 0.318], [8.626, 3.218, 3.05], [2.654, 8.361, 6.96], [2.339, 1.641, 0.143], [5.693, 9.427, 2.569], [4.594, 5.231, 7.958]], "Zr": [[8.739, 4.43, 10.147], [7.053, 2.333, 1.994], [0.762, 4.967, 7.861], [9.865, 10.547, 1.209]]}}, "structure_relaxed_by_dft": {"cubic_cell_side_angstrom": 10.993, "positions_angstrom": {"Hf": [[5.554, 3.639, 10.638], [7.892, 4.973, 3.999], [4.818, 6.082, 6.026], [8.748, 4.529, 7.111], [0.815, 1.872, 6.836], [1.648, 8.208, 2.261], [6.668, 1.981, 5.23], [7.786, 7.437, 6.107], [2.562, 8.131, 8.95], [7.941, 7.421, 1.226], [6.39, 1.393, 8.387], [10.676, 5.285, 1.877], [2.533, 5.865, 0.208], [3.818, 3.383, 7.598], [4.603, 0.329, 2.212], [2.946, 10.446, 6.694], [10.187, 2.137, 3.808], [4.944, 8.325, 0.604], [4.476, 8.755, 4.014], [4.816, 5.59, 2.829], [3.685, 0.589, 9.89], [7.577, 10.385, 3.383], [7.892, 9.511, 9.548], [0.669, 8.277, 5.976], [3.183, 2.63, 4.74], [9.021, 10.474, 6.297], [3.187, 3.085, 1.61], [1.505, 0.13, 3.535], [1.891, 5.569, 4.554], [10.76, 7.226, 10.027], [9.286, 1.643, 8.976], [5.916, 6.728, 8.932], [5.951, 9.766, 6.831], [0.312, 10.167, 9.201], [0.427, 2.468, 0.394]], "N": [[3.706, 6.793, 4.397], [1.648, 6.277, 9.324], [1.299, 10.257, 5.465], [3.035, 9.686, 2.9], [5.017, 10.733, 8.364], [9.953, 5.572, 8.696], [7.928, 3.112, 8.422], [10.348, 0.467, 7.624], [7.916, 9.045, 7.608], [3.125, 1.438, 3.088], [4.687, 2.417, 9.204], [7.721, 0.524, 9.646], [6.727, 8.135, 10.533], [4.131, 7.35, 9.985], [5.014, 2.82, 5.974], [1.487, 4.169, 0.948], [4.244, 4.707, 0.784], [1.033, 2.037, 4.815], [5.552, 7.685, 6.998], [9.078, 0.482, 4.459], [5.082, 2.028, 1.05], [3.247, 4.239, 3.41], [4.509, 10.151, 5.412], [0.747, 6.804, 0.989], [0.039, 1.323, 2.176], [6.222, 1.013, 3.444], [7.182, 0.599, 6.631], [9.706, 9.111, 10.447], [2.247, 10.642, 8.734], [6.349, 6.123, 4.724]], "O": [[1.389, 8.825, 10.469], [0.365, 9.728, 2.369], [2.867, 1.558, 6.637], [0.923, 6.224, 6.292], [0.273, 8.425, 8.126], [9.808, 3.809, 0.898], [8.592, 9.055, 2.137], [8.228, 0.568, 1.68], [8.98, 5.896, 5.497], [7.169, 9.15, 4.96], [2.831, 4.505, 6.055], [10.605, 0.654, 10.501], [1.057, 7.455, 4.006], [6.751, 5.29, 10.149], [6.069, 6.978, 1.859], [6.285, 4.139, 2.847], [7.928, 3.51, 5.513], [9.698, 8.6, 5.741], [7.447, 3.063, 0.132], [9.234, 6.311, 0.122], [7.46, 6.047, 7.624], [10.548, 3.477, 6.841], [10.462, 3.087, 9.678], [3.43, 7.172, 1.647], [8.82, 6.103, 2.593], [0.267, 4.657, 3.65], [1.825, 3.21, 8.193], [4.325, 10.277, 0.322], [8.618, 3.182, 3.108], [2.636, 8.389, 6.947], [2.338, 1.673, 0.128], [5.732, 9.501, 2.513], [4.709, 5.184, 8.022]], "Zr": [[8.754, 4.473, 10.209], [7.103, 2.329, 1.964], [0.774, 4.993, 7.922], [9.915, 10.551, 1.207]]}}, "run_times": ["melt and quench on the learned potential PET-MAD-S 1.6 (with VASP's single points, to correct its pressure), 6 runs (97 to 102 atoms): 5,215 to 10,758 s each on 4 vCPUs (AMD EPYC).", "r²SCAN+rVV10 relaxation in VASP, 6 runs (97 to 102 atoms): 355 to 1,666 s each on 16 vCPUs (AMD EPYC, Intel Xeon).", "r²SCAN response to a field in VASP, 4 runs (97 to 102 atoms): 1,143 to 2,655 s each on 16 vCPUs (AMD EPYC, Intel Xeon).", "r²SCAN+rVV10 force constants in VASP, 4 runs (97 to 102 atoms): 353 to 906 s each on 16 vCPUs (AMD EPYC, Intel Xeon).", "r²SCAN+rVV10 elastic constants in VASP, with no result, 2 runs: 1,196 to 1,283 s each on 16 vCPUs (AMD EPYC).", "HSE06 levels in VASP, 4 runs (97 to 102 atoms): 167 to 248 s each on 16 vCPUs (AMD EPYC, Intel Xeon).", "r²SCAN optical spectrum in VASP, 4 runs (97 to 102 atoms): 358 to 947 s each on 16 vCPUs (AMD EPYC, Intel Xeon).", "r²SCAN+rVV10 elastic constants in VASP, 4 runs (97 to 102 atoms): 510 to 1,602 s each on 16 vCPUs (AMD EPYC, Intel Xeon)."]}